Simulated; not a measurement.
{"formula": "Ba3AlSb3", "space_group": "Cmce", "property": "band gap", "method": {"name": "HSE06, without phonons or spin–orbit coupling, but for the values that name the coupling", "program": "dft"}, "notes": ["The change that spin–orbit coupling makes to the gap is from HSE06 made self-consistent with it.", "HSE06's band edges weren't searched for again with the coupling, so its gap with that may really be narrower.", "In our tests on 16 gaps under 4 eV, HSE06 with the coupling was 0.2 eV narrower than measured on average, and it can be 1 eV narrower in an ionic crystal."], "caution": "The crystal's structure or ground state is in some doubt; see the notes after the results.", "structure": {"cell": {"a": 21.16, "b": 7.212, "c": 14.128}, "sites": [["Ba", "8f", 0, 0.1845, 0.1483], ["Ba", "16g", 0.1744, 0.1941, 0.8707], ["Al", "8d", 0.415, 0, 0], ["Sb", "8f", 0, 0.2049, 0.3989], ["Sb", "16g", 0.1589, 0.1996, 0.6197]], "relaxed_in": "r²SCAN+rVV10", "starting_structure": "a calculated one from the Materials Project"}, "values": {"band_gap_eV": 0.98, "gap_type": "direct", "valence_top_at": "Γ", "conduction_bottom_at": "Γ", "least_direct_gap_eV": 0.98, "band_gap_with_spin_orbit_eV": 0.8, "least_direct_gap_with_spin_orbit_eV": 0.8}, "ground_state": {"method": "r²SCAN+rVV10", "program": "dft", "energy_above_hull_meV_per_atom": 0, "band_gap_eV": 0.72, "band_gap_with_spin_orbit_eV": 0.58, "magnetic_order": "none"}, "notes_on_the_results": {"notes": ["The remaining notes are on the crystal's structure and ground state.", "Learned potentials relaxed some other structures of this formula and put them higher, and DFT didn't calculate them, so one may still be lower.", "The ground state's band edges weren't searched for again with spin–orbit coupling, so its gap with that may be too wide."], "on_the_method": {"known_error": "In our tests on 27 semiconductors to which it gave under 1 eV, HSE06 missed the measured gap by 0.2 eV on average."}}, "run_times": {"this_property": ["HSE06 single point with band energies (28 atoms, 6 k-points, bands at 4 k-points): 29 s on 32 vCPUs (AMD EPYC).", "HSE06 single point (28 atoms, 6 k-points): 15 s on 32 vCPUs (AMD EPYC).", "HSE06+SOC single point (28 atoms, 6 k-points): 98 s on 32 vCPUs (AMD EPYC).", "Together these used 76 vCPU-minutes."]}}